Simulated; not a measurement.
{"formula": "NiPd2Bi4", "space_group": "C2/m", "property": "Bader charges", "method": {"name": "r²SCAN, with Bader's analysis of the density", "program": "our DFT code", "known_error": "In our tests on over 100 crystals, our DFT code's and VASP's mean charges of an element differed by 0.01 e in the median, and by about 0.3 e at most, in perchlorates, where our DFT code's match a calculation with all the electrons."}, "notes": ["A Bader charge is not an oxidation state: in a salt it's usually smaller, and in an alloy it also counts how the atoms share the space.", "Our own script averages the atoms' charges, and gives any maximum of the density on a bond between two like atoms of a non-metal or metalloid to those atoms.", "Electrons between the atoms, as in an electride, count as an atom's unless the density has a maximum there.", "The values leave out spin–orbit coupling."], "structure": {"cell": {"a": 13.122, "b": 4.141, "c": 7.102, "beta": 122.08}, "sites": [["Ni", "2a", 0, 0, 0], ["Pd", "4i", 0.2529, 0, 0.2642], ["Bi", "4i", 0.1137, 0, 0.4515], ["Bi", "4i", 0.3814, 0, 0.0459]], "relaxed_in": "r²SCAN", "starting_structure": "a calculated one from the Alexandria database"}, "values": {"mean_charges_e": {"Ni": -0.15, "Pd": -0.5, "Bi": 0.29}, "mean_basin_volumes_Å3": {"Ni": 13.9, "Pd": 20.4, "Bi": 27.2}}, "ground_state": {"method": "r²SCAN", "program": "our DFT code", "energy_above_hull_meV_per_atom": 31, "magnetic_order": "none"}, "run_times": {"this_property": ["Our DFT code, r²SCAN single point with Bader charges (7 atoms, 540 k-points): 16 s on 16 vCPUs (Intel Xeon)."]}}